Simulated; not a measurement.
{"formula": "LiLaNpO5", "space_group": "C2/c", "property": "relaxed structure and formation energy", "method": {"name": "r²SCAN", "program": "dft", "known_error": "On compounds of Pa to Cm in our tests, with or without rVV10, it missed over 50 measured formation enthalpies by 0.07 to 0.08 eV per atom and 147 volumes by 2.2% on average."}, "notes": ["A learned potential took the relaxation's first steps, and DFT finished it. No distortion of lower symmetry was looked for, except any that an order of spins or orbitals brings, so the crystal may be unstable against one.", "The values with spin–orbit coupling rest on a further run, with no atom moved and the spins started along c. All the others leave it out. With Pa to Cm we haven't tested the coupling's effect on the formation energy against measurement, and it can differ much between functionals and between programs.", "The hull is built from a list of measured and predicted phases of these elements, in the same method. Most of those were relaxed by a learned potential and then loosely by DFT, which in a few left the potential's cell as it was.", "In our tests the cohesive energies of Th to Cm missed by up to 1 eV per atom.", "A label such as O1 counts that element's sites, in the structure's order.", "The formation energy is relative to bcc Li, double hcp La, α-Np and O₂ molecules.", "Our list of phases has no other structure of this formula, so none was compared.", "A partly filled 5f shell has several states in r²SCAN, and a calculation can end in one that is up to 0.1 eV per atom above the lowest, with another gap and another ranking of the magnetic orders.", "The moments on neptunium are the spins alone, without the orbital moment, which opposes the spin and is usually as large or larger. The real moments on neptunium, and their order, may be quite different, or they may vanish.", "Neptunium has no stable isotope, so this crystal is radioactive.", "With spin–orbit coupling a gap in r²SCAN is usually too narrow, so it needn't be nearer the real one than the gap without.", "r²SCAN can choose the wrong magnetic order, or give one to a crystal that really has none."], "values": {"formation_energy_eV_per_atom": -3.163, "energy_above_hull_meV_per_atom": 39, "cohesive_energy_eV_per_atom": 6.17, "band_gap_eV": 1.94, "gap_is_direct": false, "least_direct_gap_eV": 1.97, "density_g_per_cm3": 6.55, "volume_Å3_per_atom": 14.66, "magnetic_order": "antiferromagnetic", "kind_of_order_is_decided_in_this_method": true, "net_moment_μB_per_formula_unit": 0.0, "formation_energy_with_spin_orbit_eV_per_atom": -3.201, "band_gap_with_spin_orbit_eV": 1.6, "dimensions_of_bonding": 3, "is_polar": false, "nearest_neighbours_Å": {"Li–O": 1.96, "Np–O": 1.98, "La–O": 2.36}, "neighbours": {"Li": "4 O (2 at 1.96 and 2 at 1.97 Å) [LiO₄ tetrahedron, angles 93 to 118°]", "La": "7 O (5 at 2.36 to 2.50 and 2 at 2.84 Å) [2 more O at 3.59 Å]", "Np": "6 O (2 at 1.98, 2 at 2.05 and 2 at 2.13 Å) [NpO₆ octahedron, angles 82 to 98°]", "O1": "2 Np at 2.13 Å (135° apart) and 1 La at 2.36 Å", "O2": "1 Li at 1.97 Å, 1 Np at 1.98 Å and 1 La at 2.46 Å", "O3": "1 Li at 1.96 Å, 1 Np at 2.05 Å and 2 La at 2.50 and 2.84 Å"}, "shortest_distances_of_other_pairs_Å": {"Li–La": 3.36, "La–Np": 3.56, "Li–Np": 3.57, "Np–Np": 3.94}, "lowest_mixture_of_other_formulas": [{"formula": "La2NpO6", "space_group": "Cc", "share_of_atoms": 0.562, "formation_energy_eV_per_atom": -3.532, "structure_is_by_analogy": true}, {"formula": "Li2NpO4", "space_group": "Pnma", "share_of_atoms": 0.438, "formation_energy_eV_per_atom": -2.779, "structure_is_by_analogy": true}], "energy_above_that_mixture_meV_per_atom": 39}, "structure": {"cell": {"a": 6.857, "b": 9.507, "c": 8.07, "beta": 116.94}, "sites": [["Li", "4e", 0, 0.0631, 0.25], ["La", "4e", 0, 0.4165, 0.25], ["Np", "4c", 0.25, 0.25, 0], ["O", "4e", 0, 0.6646, 0.25], ["O", "8f", 0.027, 0.2057, 0.0845], ["O", "8f", 0.2431, 0.4485, 0.0975]], "relaxed_in": "r²SCAN", "before_relaxation": {"source": "a calculated one from the Alexandria database", "space_group": "C2/c", "cell": {"a": 7.08, "b": 9.547, "c": 7.996, "beta": 115.81}, "sites": [["Li", "4e", 0, 0.0618, 0.25], ["La", "4e", 0, 0.4239, 0.25], ["Np", "4c", 0.25, 0.25, 0], ["O", "4e", 0, 0.6719, 0.25], ["O", "8f", 0.0421, 0.2097, 0.0967], ["O", "8f", 0.2385, 0.4538, 0.0886]]}}, "notes_on_the_results": {"notes": ["Through its 4 O, Li shares an edge with 1 La, and corners with 4 La and 4 Np. Through its 7 O, La shares edges with 1 Li, 2 La and 4 Np, and corners with 4 Li. Through its 6 O, Np shares edges with 4 La, and corners with 4 Li and 2 Np (Np–O–Np 135°).", "The band gap is indirect, from the zone-boundary point k = (0.5, 0.5, 0) to the zone-boundary point k = (0.5, 0.5, −0.5). The least direct gap lies at Γ. r²SCAN puts the filled 5f levels of neptunium too high and the empty ones too low, so the real gap may be much wider than r²SCAN's, as it was by 1.5 to 2 eV in our tests of three dioxides. Here k is in the reciprocal axes of the conventional cell."]}, "run_times": {"relaxation_and_ground_state": ["The learned potential PET-OMat, first guess at the structure, which DFT may not use (16 atoms): 7 s on 4 vCPUs (AMD EPYC).", "r²SCAN single point, 5 runs (16 atoms): from 14 s (45 k-points, light settings) to 52 s (45 k-points, spin-polarised) on 4 vCPUs (Intel Xeon), summing to 2.6 min.", "r²SCAN single point, 17 runs (spin-polarised): from 13 s (32 atoms, 24 k-points, light settings) to 76 s (16 atoms, 180 k-points) on 16 vCPUs (Intel Xeon), summing to 11 min.", "r²SCAN relaxation (16 atoms, 45 k-points, spin-polarised, 14 steps): 2.3 min on 16 vCPUs (Intel Xeon).", "r²SCAN single point with band energies, 3 runs (16 atoms, spin-polarised): from 19 s (30 k-points, bands at 19 k-points) to 90 s (180 k-points, bands at 190 k-points) on 16 vCPUs (Intel Xeon), summing to 3.1 min.", "r²SCAN+SOC single point with band energies, 2 runs (16 atoms, 30 k-points): 87 s (bands at 19 k-points) and 8.4 min (with a search for the band edges over many further k-points) on 16 vCPUs (Intel Xeon).", "Together these used 7.1 vCPU-hours."]}}